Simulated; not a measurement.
{"formula": "Ca3Co4Si4", "space_group": "I-43m", "property": "orbital make-up of the electronic states", "method": {"name": "r²SCAN, with Löwdin's projections of the states", "program": "our DFT code", "known_error": "In our tests on 61 crystals, our DFT code and VASP agreed within 0.05 eV on a centre and 1 point on a share nine times in ten, but another choice of orbitals often changes a share by 10 to 60% of itself, and typically moves a centre by 0.1 eV, or by 0.3 for an early metal's d and 0.7 for a metal's p."}, "notes": ["Our DFT code projects the states on free atoms' orbitals, made orthogonal by Löwdin's method, and our own script averages over energy, so counts and shares are approximate.", "A shell's centre is the mean energy of the middle 80% of its filled states, over all its element's atoms, and its marks are the means around their 10% and 90% points. Its count includes its share of the bonds, so a formally empty shell has one too.", "Energies are from the Fermi level, and states are counted down to −12 eV, or −17 for Si 3p. A shell may have gaps between its marks, so its centre is a mean and needn't be a level. Weight in a distant band can pull a mark far out, and the centre too.", "Densities of states are of both spins, and are converged to about 5%, except beside narrow peaks and in dips. Those at the Fermi level are averaged over about 0.1 eV, so beside a steep edge they take in its tail.", "The rest of the states lies in shells that aren't named, such as most elements' outer s, or in no orbital, as between the atoms. Most metals' empty p shells aren't projected on, so their neighbours' counts and shares take in part of that weight.", "The empty d shell of Ca is projected on for the shares, and not for the counts.", "The d shell of Ca is wide enough to take in part of the neighbours' states, so its weight at the Fermi level can be too high.", "The remaining notes are on the crystal's structure and ground state.", "r²SCAN puts the magnetic metals Cr, Fe and Co too low in energy beside many of their compounds, so one that has been made can seem unstable, most of all where that element is among its competing phases."], "values": {"filled_shells": {"Co 3d": {"electrons_per_atom": 8.1, "centre_eV": -1.77, "lower_mark_eV": -3.5, "upper_mark_eV": -0.6}, "Si 3p": {"electrons_per_atom": 3.3, "centre_eV": -2.96, "lower_mark_eV": -4.7, "upper_mark_eV": -1.0}}, "states_at_the_fermi_level_per_eV_per_atom": 0.64, "mean_states_per_eV_per_atom_in_ranges_from_the_fermi_level": {"−1.5 to 0 eV": 1.2, "−0.3 to 0 eV": 0.62, "0 to 0.3 eV": 0.43, "0 to 1.5 eV": 0.43}, "shares_at_the_fermi_level_percent": {"Co 3d": 52, "Si 3p": 20, "Ca 3d": 15, "the rest": 13}, "states_at_the_fermi_level_per_eV_per_atom_of_its_element": {"Ca 3d": 0.36, "Co 3d": 0.91, "Si 3p": 0.36}}, "structure": {"cell": {"a": 7.085}, "sites": [["Ca", "6b", 0, 0.5, 0.5], ["Co", "8c", 0.1291, 0.1291, 0.1291], ["Si", "8c", 0.3123, 0.3123, 0.3123]], "relaxed_in": "r²SCAN", "starting_structure": "a calculated one, made by putting other elements into a structure from the Materials Project or the Crystallography Open Database and relaxing it with the learned potential PET-OMat"}, "ground_state": {"method": "r²SCAN", "program": "our DFT code", "energy_above_hull_meV_per_atom": 8, "magnetic_order": "none"}, "notes_on_the_results": {"notes": ["Within 1.5 eV of the Fermi level the density of states, per eV and atom and averaged over about 0.1 eV, is highest (2.21) at −1.20 eV. It stays above half of that from −1.53 to −0.83 eV, which reaches beyond those 1.5 eV. Within 1.5 eV of the Fermi level it is lowest (0.034) at +0.65 eV."]}, "run_times": {"this_property": ["Our DFT code, r²SCAN single point with density of states, 2 runs (11 atoms, 7×7×7 k-mesh, 13×13×13 k-mesh for the density of states): 50 to 67 s each on 4 vCPUs (AMD EPYC).", "Of these, the runs added for the analysis of the shells (methods run: r²SCAN) used 3.3 vCPU-minutes.", "Of these, the runs added for the analysis of the Fermi level (methods run: r²SCAN) used 4.5 vCPU-minutes.", "A calculation may also rest on runs that weren't added for it."]}}